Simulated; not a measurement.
{"formula": "Ce3Nd4PmN8", "space_group": "R-3m", "property": "electric field gradients and quadrupole couplings", "method": {"name": "r²SCAN", "program": "our DFT code", "known_error": "In our tests on 74 crystals, none a known magnet or with a U, 83 quadrupole couplings lay typically 10% from the measured ones, but small ones can be far off, and in four salts with nearly degenerate d orbitals Fe's Mössbauer splittings were mostly 1.6 to 3 times too large."}, "notes": ["The gradients are for atoms at rest. Vzz is the tensor's principal value of largest size. A coupling is the size of eQVzz/h, for the isotope's tabulated quadrupole moment Q (Stone, IAEA, INDC(NDS)-0833, 2021). A site's number counts its element's sites in the structure's order.", "Spin–orbit coupling is left out, which can move the gradients at and beside Ce. In our tests it moved some heavy elements' by next to nothing, and Bi's in Bi₂Se₃ by over half.", "The gradients are those of the magnetic state, whose order, uneven filling of the orbitals or slight distortion can give a site a gradient or an asymmetry that the structure's symmetry forbids. Where it makes a site's atoms differ, the largest is given. An NQR line leaves out the hyperfine field of that order, which would split it.", "In our tests on five metals of lanthanides with 4f in the core, each relaxed in both codes, our DFT code's and VASP's gradients at atoms other than the lanthanide and Pt differed by up to a quarter, and small ones and their asymmetries by more.", "Any hyperfine field from the 4f moments of Nd and Pm is left out.", "The remaining notes are on the crystal's structure and ground state.", "Nd and Pm are calculated as trivalent, with their 4f electrons held in the core, so those moments and levels are left out. Their PAW files are pslibrary's, regenerated with an added f projector that was set by agreement with VASP.", "r²SCAN leaves the 4f electron of trivalent Ce at the Fermi level, which can make an insulator a metal. A partly filled 4f shell has several states in r²SCAN, and a calculation can end in one that is up to 0.1 eV per atom above the lowest.", "r²SCAN can give a metal moments that are too large, or that the real one lacks, and can choose the wrong order."], "caution": "Some of these results are doubtful; see the notes after them.", "structure": {"cell": {"a": 7.227, "c": 17.711}, "sites": [["Ce", "9d", 0.5, 0, 0.5], ["Nd", "3a", 0, 0, 0], ["Nd", "9e", 0.5, 0, 0], ["Pm", "3b", 0, 0, 0.5], ["N", "6c", 0, 0, 0.2468], ["N", "18h", 0.1646, 0.8354, 0.0864]], "relaxed_in": "r²SCAN", "starting_structure": "a calculated one from the Alexandria database"}, "values": {"sites": {"Ce": {"Vzz_1e21_V_per_m2": null}, "Nd1": {"Vzz_1e21_V_per_m2": null}, "Nd2": {"Vzz_1e21_V_per_m2": null}, "Pm": {"Vzz_1e21_V_per_m2": null}, "N1": {"Vzz_1e21_V_per_m2": 0.13, "asymmetry": 0.0, "Vzz_axis": "along c", "isotope": "14N", "quadrupole_coupling_size_MHz": 0.062, "highest_NQR_line_MHz": 0.046}, "N2": {"Vzz_1e21_V_per_m2": -0.12, "asymmetry": 0.71, "Vzz_axis": "at right angles to c", "isotope": "14N", "quadrupole_coupling_size_MHz": 0.06, "highest_NQR_line_MHz": 0.055}}}, "ground_state": {"method": "r²SCAN", "program": "our DFT code", "energy_above_hull_meV_per_atom": 1, "magnetic_order_without_the_4f_moments_of_Nd_and_Pm": "antiferromagnetic", "kind_of_order_is_decided_in_this_method": false}, "notes_on_the_results": {"notes": ["In 10²¹ V/m², Vzz comes out as +4.18 (asymmetry 0.56) at Ce. That isn't given as a value, since the f shell may be partly filled, and this calculation can't be relied on for which of its orbitals are filled.", "In 10²¹ V/m², Vzz comes out as −3.74 (asymmetry 0.00) at Nd1, −2.53 (asymmetry 0.61) at Nd2 and +3.54 (asymmetry 0.00) at Pm. That isn't given as a value, since the 4f electrons are frozen as a round shell, which leaves out their own gradient.", "At N1, a coarser mesh of k-points changes the gradient by 5%.", "At N2, a coarser mesh of k-points changes the gradient by 11%.", "By Löwdin's projections, N1's p orbital along the axis of Vzz holds 1.38 electrons, and the two across it 1.38 each on average; N2's p orbital along the axis of Vzz holds 1.38 electrons, and the two across it 1.39 each on average. These counts move charge from anions to cations, so they compare only between sites with like neighbours, and to about 0.03 electron. In our tests an imbalance of under 0.2 electron followed the gradient poorly.", "The remaining notes are on the crystal's structure and ground state.", "The magnetic order is undecided, since the lowest states are too close to rank with confidence."]}, "run_times": {"this_property": ["Our DFT code, r²SCAN single point with electric field gradients, 2 runs (32 atoms, spin-polarised): 34 s (108 k-points) and 81 s (196 k-points) on 16 vCPUs (Intel Xeon).", "Our DFT code, r²SCAN single point (32 atoms, 512 k-points, spin-polarised): 3.5 min on 16 vCPUs (Intel Xeon).", "Together these used 87 vCPU-minutes."]}}